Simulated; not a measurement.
{"formula": "Th2ScB6C3", "space_group": "P6/mmm", "property": "relaxed structure and formation energy", "method": {"name": "r²SCAN", "program": "our DFT code", "known_error": "On alloys and other crystals with few anions or none in our tests, it missed measured formation enthalpies by 0.05 eV per atom and volumes by 1.5% on average. Its competing phases and elements may have used any of our builds. Put on one zero, their energies agreed within 0.13 meV per atom in nine of ten, but about one magnetic run in fifty ended in another state."}, "notes": ["A learned potential took the relaxation's first steps, and DFT finished it. No distortion of lower symmetry was looked for, except any that an order of spins or orbitals brings, so the crystal may be unstable against one.", "The values with spin–orbit coupling rest on a further run, with no atom moved. All the others leave it out. In our tests on ThN and ThTe, the coupling raised the formation energy by 0.01 eV per atom in our DFT code, but by 0.06 and 0.03 in VASP.", "The hull is built from a list of measured and predicted phases of these elements, in the same method. Most of those were relaxed by a learned potential and then loosely by DFT, which in a few left the potential's cell as it was.", "In our tests the cohesive energies of 22 transition metals missed by 0.4 eV per atom on average, and a compound carries its elements' errors in proportion.", "In our tests the cohesive energies of Th to Cm missed by up to 1 eV per atom.", "The states at the Fermi level are averaged over about 0.1 eV.", "Our list of phases has no other structure of this formula, so none was compared.", "The relaxed crystal is itself among the listed phases, one from the Materials Project.", "Thorium has no stable isotope, so this crystal is radioactive."], "structure": {"cell": {"a": 6.61, "c": 3.603}, "sites": [["Th", "2c", "1/3", "2/3", 0], ["Sc", "1a", 0, 0, 0], ["B", "6k", 0.2717, 0, 0.5], ["C", "3g", 0.5, 0, 0.5]], "relaxed_in": "r²SCAN", "before_relaxation": {"source": "a calculated one from the Materials Project", "space_group": "P6/mmm", "cell": {"a": 6.611, "c": 3.599}, "sites": [["Th", "2c", "1/3", "2/3", 0], ["Sc", "1a", 0, 0, 0], ["B", "6k", 0.2716, 0, 0.5], ["C", "3g", 0.5, 0, 0.5]]}}, "values": {"formation_energy_eV_per_atom": -0.672, "energy_above_hull_meV_per_atom": 0, "cohesive_energy_eV_per_atom": 7.0, "band_gap_eV": 0.0, "states_at_fermi_level_per_eV_per_atom": 0.23, "unenhanced_sommerfeld_coefficient_mJ_per_K2_per_mol_of_atoms": 0.53, "density_g_per_cm3": 7.43, "volume_Å3_per_atom": 11.36, "magnetic_order": "none", "formation_energy_with_spin_orbit_eV_per_atom": -0.668, "band_gap_with_spin_orbit_eV": 0.0, "states_at_fermi_level_with_spin_orbit_per_eV_per_atom": 0.23, "dimensions_of_bonding": 3, "is_polar": false, "nearest_neighbours_Å": {"B–C": 1.51, "Sc–B": 2.54, "Th–C": 2.62}, "neighbours": {"Th": "6 C at 2.62 Å, 12 B at 3.03 Å, 5 Th (2 at 3.60 and 3 at 3.82 Å) and 3 Sc at 3.82 Å", "Sc": "12 B at 2.54 Å, 2 Sc at 3.60 Å and 6 Th at 3.82 Å", "B": "1 C at 1.51 Å, 2 B at 1.80 Å and 2 Sc at 2.54 Å", "C": "2 B at 1.51 Å (180° apart) and 4 Th at 2.62 Å"}, "lowest_mixture_of_other_formulas": [{"formula": "ThB2C", "space_group": "R-3m", "share_of_atoms": 0.667, "formation_energy_eV_per_atom": -0.591, "structure_is_from": "the Materials Project"}, {"formula": "ScB2", "space_group": "P6/mmm", "share_of_atoms": 0.25, "formation_energy_eV_per_atom": -0.903, "structure_is_from": "the Materials Project"}, {"formula": "C", "share_of_atoms": 0.083}], "energy_above_that_mixture_meV_per_atom": -53}, "notes_on_the_results": {"notes": ["Through its 6 C, Th shares faces with 2 Th, edges with 3 Th, and corners with 6 Th (Th–C–Th 180°). That count leaves out Sc and B.", "The formation energy is relative to fcc Th, hcp Sc (ferromagnetic in r²SCAN, unlike the real metal; the moments lower that metal by about 40 meV per Sc atom), α-rhombohedral B and graphite.", "No moments survive from a start with parallel spins."]}, "run_times": {"relaxation_and_ground_state": ["Our DFT code, r²SCAN single point, 4 runs (12 atoms): from 6 s (270 k-points, light settings) to 15 s (896 k-points) on 4 vCPUs (Intel Xeon), summing to 42 s.", "Our DFT code, r²SCAN relaxation (12 atoms, 396 k-points, 6 steps): 9 s on 16 vCPUs (Intel Xeon).", "Our DFT code, r²SCAN single point with band energies (12 atoms, 396 k-points, bands at 148 k-points): 6 s on 16 vCPUs (Intel Xeon).", "Our DFT code, r²SCAN single point with density of states (12 atoms, 200 k-points, 1,600-point k-mesh for the density of states): 11 s on 4 vCPUs (Intel Xeon).", "Our DFT code, r²SCAN+SOC single point with density of states (12 atoms, 200 k-points, 1,600-point k-mesh for the density of states): 10 s on 16 vCPUs (AMD EPYC).", "Together these used 10 vCPU-minutes."]}}